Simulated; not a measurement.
{"formula": "CuAu14Si", "space_group": "Amm2", "property": "relaxed structure and formation energy", "method": {"name": "r²SCAN", "program": "dft", "known_error": "On alloys and other crystals with few anions or none in our tests, it missed measured formation enthalpies by 0.05 eV per atom and volumes by 1.5% on average. Its competing phases and elements may have used any of our builds. Put on one zero, their energies agreed within 0.13 meV per atom in nine of ten, but about one magnetic run in fifty ended in another state."}, "notes": ["A learned potential took the relaxation's first steps, and DFT finished it. No distortion of lower symmetry was looked for, except any that an order of spins or orbitals brings, so the crystal may be unstable against one.", "The values with spin–orbit coupling rest on a further run, with no atom moved. All the others leave it out.", "The hull is built from a list of measured and predicted phases of these elements, in the same method. Most of those were relaxed by a learned potential and then loosely by DFT, which in a few left the potential's cell as it was.", "In our tests the cohesive energies of 22 transition metals missed by 0.4 eV per atom on average, and a compound carries its elements' errors in proportion.", "The states at the Fermi level are averaged over about 0.1 eV.", "A label such as Au1 counts that element's sites, in the structure's order.", "The formation energy is relative to fcc Cu, fcc Au and diamond Si.", "Our list of phases has no other structure of this formula, so none was compared."], "values": {"formation_energy_eV_per_atom": 0.036, "energy_above_hull_meV_per_atom": 50, "cohesive_energy_eV_per_atom": 3.49, "band_gap_eV": 0.0, "states_at_fermi_level_per_eV_per_atom": 0.3, "unenhanced_sommerfeld_coefficient_mJ_per_K2_per_mol_of_atoms": 0.7, "density_g_per_cm3": 17.19, "volume_Å3_per_atom": 17.21, "magnetic_order": "none", "formation_energy_with_spin_orbit_eV_per_atom": 0.032, "band_gap_with_spin_orbit_eV": 0.0, "states_at_fermi_level_with_spin_orbit_per_eV_per_atom": 0.3, "dimensions_of_bonding": 3, "is_polar": true, "nearest_neighbours_Å": {"Au–Si": 2.53, "Cu–Au": 2.77, "Au–Au": 2.82}, "neighbours": {"Cu": "12 Au at 2.77 to 3.05 Å [distorted cuboctahedron]", "Au1": "12 Au at 2.85 to 3.22 Å", "Au2": "10 Au at 2.82 to 2.92 Å", "Au3": "1 Si at 2.68 Å, 1 Cu at 2.80 Å and 9 Au at 2.82 to 2.94 Å", "Au4": "10 Au at 2.82 to 2.97 Å and 1 Cu at 3.05 Å", "Au5": "1 Si at 2.53 Å, 2 Cu at 2.77 and 2.95 Å and 9 Au at 2.82 to 3.03 Å", "Au6": "11 Au at 2.82 to 3.12 Å", "Au7": "1 Si at 2.55 Å, 1 Cu at 2.80 Å and 10 Au at 2.82 to 3.22 Å", "Si": "8 Au (2 at 2.53, 4 at 2.55 and 2 at 2.68 Å)"}, "shortest_distances_of_other_pairs_Å": {"Cu–Si": 3.59}, "lowest_mixture_of_other_formulas": [{"formula": "Au", "share_of_atoms": 0.5}, {"formula": "Au4Si", "space_group": "I-42m", "share_of_atoms": 0.312, "formation_energy_eV_per_atom": -0.019, "structure_is_from": "OQMD"}, {"formula": "CuAu2", "space_group": "I4/mmm", "share_of_atoms": 0.188, "formation_energy_eV_per_atom": -0.046, "structure_is_from": "Alexandria"}], "energy_above_that_mixture_meV_per_atom": 50}, "structure": {"cell": {"a": 8.715, "b": 7.111, "c": 8.884}, "sites": [["Cu", "2a", 0, 0, 0], ["Au", "2b", 0.5, 0, 0.0155], ["Au", "2b", 0.5, 0, 0.5485], ["Au", "4c", 0.2379, 0, 0.2123], ["Au", "4c", 0.2703, 0, 0.7811], ["Au", "4d", 0, 0.2109, 0.738], ["Au", "4e", 0.5, 0.2191, 0.2842], ["Au", "8f", 0.2168, 0.2102, 0.4965], ["Si", "2a", 0, 0, 0.4037]], "relaxed_in": "r²SCAN", "before_relaxation": {"source": "a calculated one from the Alexandria database", "space_group": "Amm2", "cell": {"a": 8.941, "b": 7.178, "c": 8.883}, "sites": [["Cu", "2a", 0, 0, 0], ["Au", "2b", 0.5, 0, 0.0107], ["Au", "2b", 0.5, 0, 0.5464], ["Au", "4c", 0.2385, 0, 0.21], ["Au", "4c", 0.2692, 0, 0.7769], ["Au", "4d", 0, 0.2124, 0.7352], ["Au", "4e", 0.5, 0.2187, 0.2806], ["Au", "8f", 0.2184, 0.2107, 0.4934], ["Si", "2a", 0, 0, 0.4095]]}}, "notes_on_the_results": {"notes": ["No lower state came from starting with parallel spins."]}, "run_times": {"relaxation_and_ground_state": ["The learned potential PET-MAD, first guess at the structure, which DFT may not use (16 atoms): 12 s on 4 vCPUs (AMD EPYC).", "r²SCAN single point, 2 runs (16 atoms): 34 s (144 k-points, light settings) and 35 s (32 k-points, spin-polarised) on 4 vCPUs (Intel Xeon).", "r²SCAN single point, 3 runs (16 atoms): from 27 s (144 k-points, spin-polarised, light settings) to 36 s (360 k-points) on 16 vCPUs (Intel Xeon), summing to 93 s.", "r²SCAN relaxation, 2 runs (16 atoms): 36 s (144 k-points, 6 steps) and 1.8 min (360 k-points, 5 steps) on 16 vCPUs (Intel Xeon).", "r²SCAN single point with band energies (16 atoms, 192 k-points, bands at 172 k-points): 64 s on 16 vCPUs (Intel Xeon).", "r²SCAN single point with density of states (16 atoms, 64 k-points, 512-point k-mesh for the density of states): 25 s on 16 vCPUs (Intel Xeon).", "r²SCAN+SOC single point with density of states (16 atoms, 64 k-points, 512-point k-mesh for the density of states): 1.7 min on 16 vCPUs (Intel Xeon).", "Together these used 2.0 vCPU-hours."]}}